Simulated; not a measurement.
{"formula": "La3Zn4Ge4", "space_group": "Immm", "property": "relaxed structure and formation energy", "method": {"name": "r²SCAN", "program": "dft", "known_error": "On alloys and other crystals with few anions or none in our tests, it missed measured formation enthalpies by 0.05 eV per atom and volumes by 1.5% on average. Its competing phases and elements may have used any of our builds. Put on one zero, their energies agreed within 0.13 meV per atom in nine of ten, but about one magnetic run in fifty ended in another state."}, "notes": ["A learned potential took the relaxation's first steps, and DFT finished it. No distortion of lower symmetry was looked for, except any that an order of spins or orbitals brings, so the crystal may be unstable against one.", "The hull is built from a list of measured and predicted phases of these elements, in the same method. Most of those were relaxed by a learned potential and then loosely by DFT, which in a few left the potential's cell as it was.", "The states at the Fermi level are averaged over about 0.1 eV.", "A label such as La1 counts that element's sites, in the structure's order.", "The formation energy is relative to double hcp La, hcp Zn and diamond Ge.", "Our list of phases has no other structure of this formula, so none was compared."], "values": {"formation_energy_eV_per_atom": -0.694, "energy_above_hull_meV_per_atom": 0, "cohesive_energy_eV_per_atom": 3.71, "band_gap_eV": 0.0, "states_at_fermi_level_per_eV_per_atom": 0.33, "unenhanced_sommerfeld_coefficient_mJ_per_K2_per_mol_of_atoms": 0.78, "density_g_per_cm3": 6.85, "volume_Å3_per_atom": 21.34, "magnetic_order": "none", "dimensions_of_bonding": 3, "is_polar": false, "nearest_neighbours_Å": {"Zn–Ge": 2.44, "La–Zn": 3.23, "La–Ge": 3.26}, "neighbours": {"La1": "4 Zn at 3.23 Å and 8 Ge at 3.30 Å", "La2": "6 Ge (2 at 3.26 and 4 at 3.27 Å) and 8 Zn (4 at 3.31, 2 at 3.39 and 2 at 3.40 Å)", "Zn1": "4 Ge (2 at 2.59 and 2 at 2.61 Å), 4 Zn at 3.05 Å and 4 La (2 at 3.39 and 2 at 3.40 Å)", "Zn2": "3 Ge (2 at 2.44 and 1 at 2.45 Å) and 6 La (2 at 3.23 and 4 at 3.31 Å)", "Ge1": "2 Zn at 2.44 Å, 1 Ge at 2.49 Å and 6 La (2 at 3.26 and 4 at 3.30 Å)", "Ge2": "5 Zn (1 at 2.45, 2 at 2.59 and 2 at 2.61 Å) and 4 La at 3.27 Å"}, "lowest_mixture_of_other_formulas": [{"formula": "La3Zn2Ge4", "space_group": "C2/m", "share_of_atoms": 0.491, "formation_energy_eV_per_atom": -0.809, "structure_is_from": "Alexandria"}, {"formula": "La2Zn6Ge3", "space_group": "P-62m", "share_of_atoms": 0.4, "formation_energy_eV_per_atom": -0.513, "structure_is_from": "the Materials Project"}, {"formula": "LaZnGe", "space_group": "P6_3/mmc", "share_of_atoms": 0.109, "formation_energy_eV_per_atom": -0.802, "structure_is_by_analogy": true}], "energy_above_that_mixture_meV_per_atom": -4}, "structure": {"cell": {"a": 4.293, "b": 4.342, "c": 25.183}, "sites": [["La", "2a", 0, 0, 0], ["La", "4j", 0.5, 0, 0.146], ["Zn", "4i", 0, 0, 0.25], ["Zn", "4j", 0.5, 0, 0.4048], ["Ge", "4i", 0, 0, 0.4505], ["Ge", "4j", 0.5, 0, 0.3074]], "relaxed_in": "r²SCAN", "before_relaxation": {"source": "a calculated one from the Open Quantum Materials Database", "space_group": "Immm", "cell": {"a": 4.32, "b": 4.322, "c": 25.408}, "sites": [["La", "2a", 0, 0, 0], ["La", "4j", 0.5, 0, 0.1461], ["Zn", "4i", 0, 0, 0.2499], ["Zn", "4j", 0.5, 0, 0.405], ["Ge", "4i", 0, 0, 0.4506], ["Ge", "4j", 0.5, 0, 0.3079]]}}, "notes_on_the_results": {"notes": ["The relaxed crystal is itself among the listed phases, one from OQMD.", "No lower state came from starting with parallel spins."]}, "run_times": {"relaxation_and_ground_state": ["The learned potential PET-MAD, first guess at the structure, which DFT may not use (11 atoms): 16 s on 4 vCPUs (AMD EPYC).", "r²SCAN single point, 5 runs (11 atoms): from 10 s (128 k-points, light settings) to 27 s (400 k-points) on 4 vCPUs (AMD EPYC), summing to 91 s.", "r²SCAN relaxation (11 atoms, 144 k-points, 5 steps): 10 s on 16 vCPUs (AMD EPYC).", "r²SCAN single point with band energies (11 atoms, 200 k-points, bands at 171 k-points): 11 s on 16 vCPUs (AMD EPYC).", "Together these used 13 vCPU-minutes."]}}